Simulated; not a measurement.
{"property": "charge levels of a point defect", "host": "wurtzite GaN", "formula": "GaN", "space_group": "P6_3mc", "defect": "Y on a site of Ga", "symbol": "Y_Ga", "method": "The defects' values and the gaps are calculated by DFT, and not measured. The main ones are the hybrid HSE06's, with r²SCAN's beside them where those were obtained. The program is the DFT code, a plane-wave PAW code, at 420 eV, with one mean-value k-point in each supercell. In every functional the cell is held at r²SCAN's lattice, and the host's sites and the distances between them are r²SCAN's. At each charge r²SCAN relaxed many starts in the small cell (sites, bonds made or broken, spins and random moves), and the best of those in the main cell. HSE06 then relaxed the best few at the charges that might be stable, with further starts where a carrier might settle on one atom. Charged cells have Kumagai and Oba's correction (Phys. Rev. B 89, 195205), by our own code, with the static permittivity. Band edges are the perfect crystal's in the same functional, a hybrid's from a coarse mesh plus r²SCAN's change to a fine one, and they aren't shifted to the measured gap. As a check of the size, r²SCAN's lowest structures were relaxed again in the large cell. There is no spin–orbit coupling, dispersion term or vibrational energy. Each run's spin is collinear and fixed. Open shells with no net spin were tried only on dangling bonds in a covalent crystal, or where some moments had turned over by themselves. Holes on separate anions were mostly tried only with parallel spins, so their net spin is undecided.", "known_error": "Against 60 measured levels of pairs, most of them in Si and none a deep one in an oxide, this method's HSE06 missed by 0.09 eV on average and by at most 0.42, so close levels or spins may be in the wrong order, and 14 of the 60 came out metastable or at or beyond a band's edge. Against 18 measured binding energies HSE06 missed by 0.21 eV on average and by at most 0.74, nearly always binding too strongly. Other functionals' values weren't checked against measurements. Levels in wide-gap oxides and nitrides are probably less sure, since they move with the share of exact exchange. The large cell moved about 95% of r²SCAN's levels and bindings by 0.09 eV or less, though it tends to move a layered host's further. Searching 61 defects again, with three times the random moves, found a lower state in HSE06 for 5 of them, by 0.2 to 0.5 eV, and at 7 of 183 stable charges.", "definitions": "Each charge has the lowest sites, shape and spin that were found for it, so a level may join states on unlike sites. Levels are thermodynamic. Stable charges, structures and unlabelled values are HSE06's. A level at or just beyond an edge is of a localised state, and may lie inside the real gap, above all where HSE06's is too narrow. Another functional's values are for the same charges, from its own valence band, and may lie outside its own gap. They're left out where no such state was obtained in it, or its lowest isn't counted. A state isn't counted if a carrier has over 30% of its weight spread on the far half of the atoms, so shallow, hydrogen-like levels are missing, and such a donor or acceptor shows as charged across the gap. Nor is one in which the host breaks down at an extreme charge, by joining its anions with more holes than the parts bring or by further atoms leaving their sites, though most that have a milder charge's shape do count, as do most pairs with v_O at +2. Such states weren't searched in full. A state's energy is its cell's less the perfect cell's, with its electrons exchanged at the valence band's top and no reservoir for its atoms. Its nearest atoms are in Å from its middle. An atom's moment is the spin in its share of the cell, which can be a neighbour's dangling bond's. A small v is a vacancy.", "notes_with_values_in_HSE06_unless_they_name_another_method": [], "band_gap_eV": {"HSE06": 3.2, "r2SCAN": 2.35}, "stable_charges_in_HSE06": [0], "charge_transition_levels": [], "states": [{"method": "HSE06", "charge": 0, "stable_for_fermi_levels_eV": [0.0, 3.2], "net_spin_μB": 0, "structure": "One Y lies on a 4-fold site of Ga, with 5 N at 2.17 to 3.09 Å.", "energy_eV": {"HSE06": -68.483}, "of_which_Kumagai_Oba_correction_eV": 0, "nearest_atoms": ["Y 0.00 0.00 0.00", "N 0.00 2.08 -0.64", "N -1.80 -1.03 -0.65", "N 1.80 -1.04 -0.65", "N 0.00 0.00 2.20"]}], "search": {"charges_tried": [-2, -1, 0, 1, 2], "r2SCAN_relaxations_in_the_small_cell": 148, "r2SCAN_relaxations_in_the_main_cell": 5, "HSE06_relaxations": 3}, "host_crystal": {"lattice": "relaxed in r²SCAN", "primitive_cell_Å": ["3.1830 0.0000 0.0000", "-1.5915 2.7566 0.0000", "0.0000 0.0000 5.1833"], "atoms_Å": ["Ga 0.0000 1.8377 0.0001", "Ga 1.5915 0.9189 2.5917", "N 0.0000 1.8377 1.9530", "N 1.5915 0.9189 4.5447"], "static_permittivity_in_r2SCAN_xx_yy_zz": [9.6, 9.6, 10.6], "supercells": {"small": {"atoms": 72, "nearest_image_Å": 9.9}, "main": {"atoms": 156, "nearest_image_Å": 12.6, "matrix": [[3, -1, 1], [-2, -3, 2], [1, -2, -2]], "k_point": [0.23, 0.27, 0.25]}, "large": {"atoms": 312, "nearest_image_Å": 16.4}}}, "run_times": ["search of many r²SCAN relaxations, four at a time, in the small cell, 5 runs (72 atoms): 247 to 932 s each on 16 vCPUs (AMD EPYC).", "r²SCAN relaxation, in the main cell, 6 runs: 49 to 129 s each on 8 vCPUs (AMD EPYC).", "HSE06 band edges, in the primitive cell (4 atoms): 11 s on 32 vCPUs (AMD EPYC).", "r²SCAN band edges, in the primitive cell, 2 runs (4 atoms): 6 to 9 s each on 32 vCPUs (AMD EPYC).", "HSE06 relaxation, in the main cell, 4 runs: 6 to 20 s each on one H100.", "r²SCAN relaxation, in the large cell: 58 s on 32 vCPUs (AMD EPYC).", "r²SCAN relaxation, in the large cell: 5 s on one H100."]}